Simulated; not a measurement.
{"material": "amorphous Al₃₃Si₃₁Hf₂₄Mg₁₂ oxide", "family": "amorphous high-κ oxides", "design": {"base": "Al", "second": "Si", "second_percent": 31, "third": "Mg", "third_percent": 12, "fourth": "Hf", "fourth_percent": 24, "nitrogen": 0}, "nominal_atomic_percent": {"Al": 12.15, "Hf": 8.84, "Mg": 4.42, "O": 63.17, "Si": 11.42}, "method": "The learned potential PET-MAD-S 1.6 cooled 6 melts of about 99 atoms (starting temperature 4100 to 4400 K) at 91 to 96 K/ps, with its pressure corrected to DFT's, to 45% of their starting temperature, and then to 300 K in a few ps. r²SCAN+rVV10 then relaxed each glass's atoms and volume at 0 K. Springs kept the hot anions from pairing. So fast a quench leaves more disorder than a real glass has, and the composition may really crystallise or unmix. VASP then calculated the cells in r²SCAN+rVV10 at one k-point, without spin. A cell counts as relaxed if no force is over 0.15 eV/Å. A learned potential proposes how the ions follow a strain or a field, and directions in which it slides are pinned. That can leave one cell's modulus a fifth too high. The moduli are Voigt's averages, an upper bound. Neighbours are counted within 1.32 times the cation's usual distance to its three nearest anions, and their means are over the cations. The mean bond length averages each kind of bond's median. The formation energy is from the elements' crystals and molecules, whose runs had their own cutoff and k-meshes, with no correction. The electrons' responses are plain r²SCAN's. The spectrum is of independent electrons on a finer mesh, with the empty bands raised by HSE06's shift. Tauc's line is fitted where α is 30,000 to 200,000 per cm, and no gap is given where it ends well below the cells' lowest transitions. The index is at 633 nm, from ε∞ in a finite field, with that spectrum's dispersion.", "check_against_measurements": {"summary": "Against measurements on dense films and bulk glasses of oxides and oxynitrides, this method's mean error, and its root-mean-square error in a change, were: density 1% low and 5% (45 cases); Young's modulus 18% low and 21% (29 cases); index 1% high and 3% (34 cases); dielectric constant κ 3% low and 37% (76 cases); Tauc gap 13% low and 23% (31 cases, and 1 with no value). Over amorphous materials of all sorts, they were 1% high and 2% for 50 bond lengths, and 1% high and 13% for 53 coordination numbers. No formation energy or thermal conductivity was compared.", "properties": {"density": {"bar": "met", "least_change_taken_as_resolved": "12%"}, "Young's modulus": {"bar": "missed, with an error in a change of 21% (23% among films), against a bar of 11% and 64% for predicting no change", "least_change_taken_as_resolved": "26%"}, "refractive index": {"bar": "missed, with an error in a change of 4.1% among films, against a bar of 3.5% and 19% for predicting no change", "least_change_taken_as_resolved": "7%"}, "dielectric constant κ": {"bar": "missed, with an error in a change of 37% (45% among films), against a bar of 15% and 90% for predicting no change", "least_change_taken_as_resolved": "57%"}, "Tauc gap": {"bar": "missed, with an error in a change of 23%, against a bar of 9% and 39% for predicting no change", "least_change_taken_as_resolved": "26%"}, "mean bond length": {"bar": "missed, with an error in a change of 2.7% among films, against a bar of 2% and 22% for predicting no change", "least_change_taken_as_resolved": "4%"}, "mean coordination number": {"bar": "missed, with an error in a change of 13% (15% among films), against a bar of 10% and 69% for predicting no change", "least_change_taken_as_resolved": "17%"}}}, "density_g_per_cm3": {"mean": 4.617, "standard_error": 0.033, "cells": 6}, "youngs_modulus_gpa": {"mean": 110.434, "standard_error": 6.567, "cells": 6}, "refractive_index": {"mean": 1.732, "standard_error": 0.006, "cells": 4}, "static_dielectric_constant": {"mean": 9.478, "standard_error": 0.137, "cells": 4}, "tauc_gap_ev": {"mean": 5.973, "standard_error": 0.1, "cells": 4}, "mean_coordination": {"mean": 4.772, "standard_error": 0.03, "cells": 6}, "mean_bond_length_angstrom": {"mean": 1.875, "standard_error": 0.003, "cells": 6}, "formation_energy_ev_per_atom": {"mean": -3.23, "standard_error": 0.003, "cells": 6}, "reuss_lower_bound_on_youngs_modulus_gpa": 92.974, "neighbours": {"Al": {"O": {"number": 4.486, "median_distance_angstrom": 1.794}}, "Hf": {"O": {"number": 6.0, "median_distance_angstrom": 2.093}}, "Mg": {"O": {"number": 5.038, "median_distance_angstrom": 2.056}}, "O": {"Al": {"number": 0.859, "median_distance_angstrom": 1.794}, "Hf": {"number": 0.846, "median_distance_angstrom": 2.093}, "Mg": {"number": 0.348, "median_distance_angstrom": 2.056}, "Si": {"number": 0.726, "median_distance_angstrom": 1.629}}, "Si": {"O": {"number": 4.015, "median_distance_angstrom": 1.629}}}, "spectrum": {"note": "Near and below the gap it includes the defect states that so fast a quench leaves.", "photon_energy_ev": [5.0, 5.5, 6.0, 6.5, 7.0, 7.5, 8.0, 8.5, 9.0], "epsilon_2": [0.0, 0.003, 0.045, 0.176, 0.577, 1.161, 1.834, 2.258, 2.356]}, "notes_on_the_results": {"remarks": ["HSE06's highest filled and lowest empty levels at Γ, which may be a defect's, lie 5.78, 5.61, 5.52, 5.51 eV apart in the cells. It puts the six levels on each side of the gap 1.18 eV further apart, on average, than r²SCAN does.", "Tauc's line is fitted to the cells' mean r²SCAN spectrum of independent electrons, raised by that much, where α is 30,000 to 200,000 cm⁻¹. α first reaches 10,000 cm⁻¹ at 6.10 eV and 100,000 cm⁻¹ at 7.05 eV.", "The cells' own indices are 1.720, 1.747, 1.732, 1.728, and those cells' mean density is 4.599 g/cm³."]}, "run_times": ["melt and quench on the learned potential PET-MAD-S 1.6 (with VASP's single points, to correct its pressure), 6 runs (97 to 103 atoms): 6,711 to 7,433 s each on 4 vCPUs (AMD EPYC).", "r²SCAN+rVV10 relaxation in VASP, 6 runs (97 to 103 atoms): 291 to 388 s each on 16 vCPUs (AMD EPYC, Intel Xeon).", "r²SCAN response to a field in VASP, 4 runs (97 to 103 atoms): 648 to 1,902 s each on 16 vCPUs (AMD EPYC, Intel Xeon).", "r²SCAN+rVV10 force constants in VASP, 4 runs (97 to 103 atoms): 451 to 1,035 s each on 16 vCPUs (AMD EPYC).", "r²SCAN+rVV10 elastic constants in VASP, 6 runs (97 to 103 atoms): 609 to 1,077 s each on 16 vCPUs (AMD EPYC, Intel Xeon).", "HSE06 levels in VASP, 4 runs (97 to 103 atoms): 124 to 182 s each on 16 vCPUs (AMD EPYC, Intel Xeon).", "r²SCAN optical spectrum in VASP, 4 runs (97 to 103 atoms): 557 to 705 s each on 16 vCPUs (AMD EPYC)."]}